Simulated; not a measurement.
{"formula": "LaScGa", "space_group": "P4/nmm", "property": "magnetic moments under pressure", "method": {"name": "r²SCAN, from cells of slightly less and more volume with the shape and atoms relaxed, at 0 K", "program": "dft", "known_error": "In our tests of r²SCAN on three strongly magnetic metals, the net moment's fall with pressure was within 12% of the measured one in two of them, but three times too small in YFe₂, and in 29 crystals whose d ln m/d ln V was 1 or more, another meta-GGA found no magnetic order in half, and typically differed by a factor of two in the rest."}, "notes": ["The remaining notes are on the crystal's structure and ground state.", "r²SCAN can give a metal moments that are too large, or that the real one lacks, and can choose the wrong order."], "structure": {"origin_choice": 2, "cell": {"a": 4.638, "c": 7.466}, "sites": [["La", "2c", 0.25, 0.25, 0.353], ["Sc", "2a", 0.75, 0.25, 0], ["Ga", "2c", 0.25, 0.25, 0.7798]], "relaxed_in": "r²SCAN", "starting_structure": "a calculated one from the Alexandria database"}, "values": {"log_moment_slope_with_log_volume": 0.59, "hydrostatic_bulk_modulus_GPa": 54.2}, "ground_state": {"method": "r²SCAN", "program": "dft", "energy_above_hull_meV_per_atom": 0, "magnetic_order": "ferromagnetic"}, "notes_on_the_results": {"notes": ["With 2% less and more volume (steps of 0.02 in ln V), and the shape and atoms relaxed, in the same magnetic order, the pressure changes by +1.12 and −1.04 GPa, which is a bulk modulus of 54.2 GPa. Each 1% of volume changes a by 0.36% and c by 0.28%.", "The integral of the spin density's size, which is 0.44 μB per atom, changes by −1.20% when squeezed and by +1.14% when stretched, so d ln m/d ln V is 0.59. The net moment changes by 0.000 and −0.001 μB per formula unit."]}, "run_times": {"this_property": ["r²SCAN relaxation in a fixed cell, 5 runs (6 atoms, 576 k-points, spin-polarised): from 17 s (2 steps) to 35 s (4 steps) on 16 vCPUs (Intel Xeon), summing to 2.0 min."]}}